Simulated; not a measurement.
{"series": "On bare Cr₂O₃(01-12), one Cr atom takes one acac after another", "what_changes": "their number", "about": "These values are gathered from the members' own records, and the series may have further members that aren't given here. A pair of members is compared in the methods that have both. The methods disagree on it if two put it in opposite orders, each by more than any stated margin, and it's otherwise too close to tell if one is within that margin. Signs are counted likewise. A percentage is null where the mean size is within the margin. Agreement between methods doesn't show that they're right.", "quantities": [{"quantity": "the energy to take up the last ligand from its acid, in eV", "methods_and_checks": ["A model of a step in thermal atomic layer etching. Materials and reagents are varied systematically, so this pair needn't be a known or workable etch. Each value is the energy of its equation's right side less the left, so a large positive one is a very unfavourable step. What isn't in square brackets is a gas. Each gas is the one written molecule, though some would condense or form dimers, as those of Al and Ga do strongly. Plane-wave PAW DFT, with no zero-point terms. Learned potentials proposed the structures, r²SCAN+rVV10 converged them, and any other method is a single point on those. RPBE has no dispersion term, so can put a state that dispersion binds, as it does a large adsorbed molecule, far too high. This sort missed our check against whether acetylacetone etches oxide powders continuously, a little or not at all, which tests only an order. Over 9 cases, the energy of an atom's whole removal from one flat face in r²SCAN+rVV10 put 7 of 20 like pairs (35%) in the measured order, where the mark was 75% and chance gives 50%. So these energies alone don't tell which oxides an acid etches. No other acid was tested. Split afterwards, 4 of 6 pairs of one valence were right, but only 3 of the other 14. The likely reason is that these energies lack the entropy of the gas that is used up, and so favour a metal that takes more ligands. With two or more ligands on the atom, one search alone can miss a far lower form. "], "members": [{"member": "1", "note": "[surface] + Hacac → [Cr with 1 acac, 1 H]. acac is acetylacetonate.", "r²SCAN+rVV10": -2.68, "HSE06-D3(BJ)": -2.58, "rev-vdW-DF2": -2.11, "RPBE": -0.68, "ωB97M-V": -2.88}, {"member": "2", "note": "[Cr with 1 acac, 1 H] + Hacac → [Cr with 2 acac, 2 H]. With 2 acac, 1 of the surface's own O has changed site. That state's energy includes this, on which the methods can differ much. acac is acetylacetonate. By a learned potential, the surface with 2 acac on its Cr atom and 2 H on its O atoms is metastable by about 0.7 eV. Its own record lists a doubt.", "r²SCAN+rVV10": -2.06, "HSE06-D3(BJ)": -1.79, "rev-vdW-DF2": -1.69}, {"member": "3", "note": "[Cr with 2 acac, 2 H] + Hacac → [Cr with 3 acac, 3 H]. With 2 acac, 1 of the surface's own O has changed site. That state's energy includes this, on which the methods can differ much. With 3 acac, the Cr atom has moved 2.3 Å from its site, and is already partly removed. acac is acetylacetonate. By a learned potential, the surface with 2 acac on its Cr atom and 2 H on its O atoms is metastable by about 0.7 eV. Its own record lists a doubt.", "r²SCAN+rVV10": -1.59, "HSE06-D3(BJ)": -1.63, "rev-vdW-DF2": -1.06, "RPBE": -0.03}]}]}